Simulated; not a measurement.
{"formula": "Fr2PoBr6", "space_group": "Fm-3m", "property": "Bader charges", "method": {"name": "r²SCAN+rVV10, with Bader's analysis of the density", "program": "our DFT code", "known_error": "In our tests on over 100 crystals, our DFT code's and VASP's mean charges of an element differed by 0.01 e in the median, and by about 0.3 e at most, in perchlorates, where our DFT code's match a calculation with all the electrons."}, "notes": ["A Bader charge is not an oxidation state: in a salt it's usually smaller, and in an alloy it also counts how the atoms share the space.", "Our own script averages the atoms' charges, and gives any maximum of the density on a bond between two like atoms of a non-metal or metalloid to those atoms.", "The values leave out spin–orbit coupling.", "The remaining notes are on the crystal's structure and ground state.", "Nearly all the compounds of Fr and Po from which the hull is built are copies of like elements' compounds, so a missing competing phase is likelier than usual.", "Without spin–orbit coupling, the gap in r²SCAN+rVV10 of a compound of Pb, Bi or Po can be far wider than the real one, as it is in PbTe and Bi₂Te₃.", "With spin–orbit coupling a gap in r²SCAN+rVV10 is usually too narrow, so it needn't be nearer the real one than the gap without."], "structure": {"cell": {"a": 11.044}, "sites": [["Fr", "8c", 0.25, 0.25, 0.25], ["Po", "4a", 0, 0, 0], ["Br", "24e", 0.251, 0, 0]], "relaxed_in": "r²SCAN+rVV10", "starting_structure": "a guess, made by putting other elements into another crystal's structure, with its cell estimated from like compounds, by learned potentials and a fit to DFT's volumes"}, "values": {"mean_charges_e": {"Fr": 0.87, "Po": 1.64, "Br": -0.56}, "mean_basin_volumes_Å3": {"Fr": 42.5, "Po": 20.5, "Br": 38.5}}, "ground_state": {"method": "r²SCAN+rVV10", "program": "our DFT code", "energy_above_hull_meV_per_atom": 0, "magnetic_order": "none"}, "run_times": {"this_property": ["Our DFT code, r²SCAN+rVV10 single point with Bader charges (9 atoms, 5×5×5 k-mesh): 27 s on 4 vCPUs (Intel Xeon)."]}}